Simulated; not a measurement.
{"material": "amorphous Ge₄₇Se₅₃", "family": "selector and phase-change alloys", "design": {"base": "Ge", "second": "Se", "second_percent": 53, "third": null, "third_percent": 0, "fourth": null, "fourth_percent": 0}, "nominal_atomic_percent": {"Ge": 47.0, "Se": 53.0}, "method": "One cell of this glass, which learned potentials quenched from the melt and DFT then relaxed. One cell's values scatter about the glass's. The melts were cooled under a load, which was chosen to bring six trial glasses near their measured densities. So fast a quench leaves more disorder than a real glass has, and the composition may really crystallise or unmix. VASP then calculated the cells in r²SCAN+rVV10 at one k-point, without spin. A cell counts as relaxed if no force is over 0.15 eV/Å. A learned potential proposes how the ions follow a strain or a field, and directions in which it slides are pinned. That can leave one cell's modulus a fifth too high. The moduli are Voigt's averages, an upper bound. Neighbours are counted within 0.4 Å of the sum of their covalent radii but not across four-membered rings, and their means are over the atoms. The mean bond length averages each kind of bond's median. The formation energy is from the elements' crystals and molecules, whose runs had their own cutoff and k-meshes, with no correction. The electrons' responses are plain r²SCAN's. The spectrum is of independent electrons on a finer mesh, with the empty bands raised by HSE06's shift. Tauc's line is fitted where α is 100,000 to 400,000 per cm. The index is at 1550 nm, from that spectrum alone. The index leaves out the defects' absorption, below the Tauc gap or under 0.25 eV in r²SCAN. A nearly gapless cell's index can be a fifth from the others'.", "check_against_measurements": {"summary": "Against measurements on chalcogenide films and glasses, this method's mean error, and its root-mean-square error in a change, were: density 3% low and 4% (32 cases, and 1 with no value); Young's modulus 14% low and 20% (32 cases); index 7% high and 11% (18 cases); dielectric constant κ 4% high and 24% (8 cases, and 2 with no value); Tauc gap 22% low and 29% (27 cases). Over amorphous materials of all sorts, they were 1% high and 2% for 50 bond lengths, and 1% high and 13% for 53 coordination numbers. Between like materials the Tauc gap did no better than predicting no change. There were too few cases to judge dielectric constant κ. No formation energy or thermal conductivity was compared.", "properties": {"density": {"bar": "met", "least_change_taken_as_resolved": "10%"}, "Young's modulus": {"bar": "missed, with an error in a change of 20%, against a bar of 13% and 44% for predicting no change", "least_change_taken_as_resolved": "22%"}, "refractive index": {"bar": "missed, with an error in a change of 11%, against a bar of 3.5% and 22% for predicting no change", "least_change_taken_as_resolved": "13%"}, "mean bond length": {"bar": "missed, with an error in a change of 2.7% among films, against a bar of 2% and 22% for predicting no change", "least_change_taken_as_resolved": "4%"}, "mean coordination number": {"bar": "missed, with an error in a change of 13% (15% among films), against a bar of 10% and 69% for predicting no change", "least_change_taken_as_resolved": "17%"}}, "failed": {"Tauc gap, between like materials": "an error in a change of 29%, against a bar of 9% and 24% for predicting no change"}}, "atoms_in_the_cell": {"Ge": 47, "Se": 53}, "density_g_per_cm3": 4.709, "youngs_modulus_gpa": 26.054, "mean_coordination": 2.92, "mean_bond_length_angstrom": 2.506, "formation_energy_ev_per_atom": -0.133, "static_dielectric_constant": 20.535, "refractive_index": 3.358, "tauc_gap_ev": 1.029, "bulk_modulus_gpa": 19.022, "shear_modulus_gpa": 10.244, "electronic_dielectric_constant": 10.087, "hse06_gap_between_levels_at_gamma_ev": 0.914, "failures": [], "structure_from_the_learned_potential": {"cubic_cell_side_angstrom": 13.808, "positions_angstrom": {"Ge": [[0.155, 10.541, 1.029], [3.651, 7.32, 10.237], [10.47, 2.748, 6.4], [4.789, 12.677, 2.638], [3.712, 6.71, 7.627], [12.565, 0.352, 1.547], [0.249, 5.44, 11.095], [2.348, 12.894, 1.754], [8.502, 8.788, 7.958], [7.383, 5.893, 12.64], [8.241, 0.449, 7.758], [4.891, 6.022, 12.17], [7.152, 11.844, 5.341], [1.821, 1.647, 9.496], [13.637, 9.168, 4.536], [12.034, 1.631, 8.528], [4.754, 3.367, 3.951], [0.664, 0.944, 6.266], [13.746, 11.339, 7.121], [11.07, 6.347, 8.502], [0.267, 12.552, 3.666], [11.579, 9.696, 10.365], [3.252, 7.105, 4.166], [3.321, 11.086, 9.444], [5.627, 0.876, 11.954], [8.843, 8.74, 0.178], [12.801, 5.2, 4.717], [8.478, 3.4, 9.697], [6.055, 13.351, 8.325], [7.491, 11.415, 0.401], [0.058, 8.523, 9.822], [7.033, 9.677, 3.91], [3.687, 13.221, 5.992], [13.439, 7.175, 1.561], [13.658, 12.879, 11.424], [8.609, 7.205, 10.959], [11.137, 4.466, 12.01], [5.911, 7.249, 2.504], [9.158, 1.342, 0.841], [2.276, 12.146, 11.519], [10.52, 2.11, 3.939], [3.504, 2.776, 0.31], [4.044, 3.754, 11.869], [6.531, 5.721, 6.44], [2.62, 4.874, 1.205], [11.297, 4.055, 1.306], [8.74, 12.146, 10.512]], "Se": [[3.138, 0.555, 11.503], [12.654, 3.015, 3.199], [1.735, 1.271, 0.873], [6.161, 12.619, 10.599], [12.589, 13.636, 5.426], [9.315, 0.851, 9.839], [10.562, 5.125, 5.871], [0.376, 5.169, 0.478], [1.566, 7.605, 11.572], [8.585, 3.819, 12.393], [9.103, 3.398, 2.458], [6.293, 13.342, 0.903], [4.833, 10.366, 3.091], [5.467, 7.978, 6.667], [12.732, 8.688, 13.731], [2.287, 4.193, 10.287], [4.648, 9.399, 10.579], [13.531, 1.424, 10.953], [5.925, 0.014, 4.458], [11.66, 6.711, 3.017], [4.497, 4.527, 7.248], [6.492, 9.468, 13.434], [11.086, 3.779, 9.518], [6.406, 5.262, 3.883], [8.76, 10.421, 2.221], [5.468, 2.762, 1.545], [10.261, 13.787, 2.763], [5.58, 2.803, 10.34], [2.56, 4.711, 3.563], [12.343, 10.805, 3.087], [2.317, 1.1, 4.625], [1.596, 9.668, 8.364], [4.471, 1.104, 7.674], [8.182, 6.27, 8.815], [2.835, 11.28, 13.635], [11.067, 9.007, 8.009], [12.25, 12.022, 9.692], [9.24, 12.706, 6.275], [8.027, 6.497, 1.064], [12.569, 12.286, 13.543], [1.572, 10.936, 5.076], [5.84, 11.247, 7.284], [1.84, 7.003, 6.138], [9.278, 12.275, 12.902], [11.477, 1.852, 13.695], [4.002, 6.782, 0.519], [8.103, 9.417, 10.345], [10.921, 6.886, 11.394], [13.725, 6.356, 8.722], [8.041, 2.611, 6.785], [1.472, 13.171, 7.897], [0.153, 2.946, 7.365], [1.431, 8.311, 2.681]]}}, "structure_relaxed_by_dft": {"cubic_cell_side_angstrom": 13.89, "positions_angstrom": {"Ge": [[0.037, 10.302, 0.368], [3.569, 7.338, 10.285], [10.577, 2.548, 6.414], [4.89, 12.86, 2.912], [3.512, 6.763, 7.671], [12.489, 0.255, 1.358], [0.167, 5.603, 11.325], [2.525, 13.288, 1.98], [8.631, 8.932, 7.95], [7.363, 5.9, 12.548], [8.336, 0.476, 7.951], [4.84, 6.034, 12.208], [7.364, 12.018, 5.47], [1.821, 1.66, 9.567], [13.855, 9.208, 4.403], [12.116, 1.557, 8.614], [4.881, 3.556, 4.017], [0.778, 0.948, 6.239], [13.845, 11.335, 7.295], [11.176, 6.259, 8.433], [0.721, 12.42, 3.599], [11.598, 9.707, 10.392], [3.263, 7.221, 4.263], [3.386, 11.132, 9.624], [5.55, 0.888, 12.134], [8.82, 8.873, 13.856], [12.947, 4.973, 4.737], [8.49, 3.407, 9.785], [6.161, 13.413, 8.506], [7.407, 11.47, 0.556], [0.015, 8.562, 9.846], [7.169, 9.808, 4.06], [3.824, 13.311, 6.147], [13.394, 7.114, 1.609], [13.779, 12.895, 11.408], [8.552, 7.15, 10.773], [11.168, 4.468, 12.039], [6.071, 7.51, 2.185], [9.09, 1.339, 0.808], [2.301, 12.174, 11.788], [10.526, 1.982, 3.899], [3.547, 2.854, 0.382], [3.996, 3.76, 11.976], [6.422, 6.112, 6.354], [2.679, 4.986, 1.23], [11.279, 4.046, 1.317], [8.672, 12.315, 10.714]], "Se": [[3.081, 0.553, 11.618], [12.68, 2.878, 3.097], [1.697, 1.47, 1.096], [6.153, 12.669, 10.801], [13.028, 13.685, 4.962], [9.338, 0.905, 10.101], [10.706, 4.94, 5.905], [0.424, 5.171, 0.484], [1.546, 7.786, 11.678], [8.638, 3.839, 12.482], [9.097, 3.386, 2.518], [6.312, 13.458, 1.094], [4.942, 10.537, 3.331], [5.121, 8.201, 6.67], [12.224, 8.408, 0.045], [2.136, 4.174, 10.508], [4.798, 9.328, 10.415], [13.609, 1.378, 10.986], [6.063, 0.128, 4.697], [11.738, 6.562, 3.172], [4.619, 4.694, 7.334], [6.366, 9.598, 13.54], [11.146, 3.75, 9.539], [6.346, 5.585, 3.797], [8.842, 10.379, 2.184], [5.5, 2.761, 1.628], [10.219, 13.767, 2.655], [5.58, 2.793, 10.481], [2.632, 4.785, 3.592], [12.895, 11.003, 2.649], [2.629, 1.294, 4.857], [1.644, 9.733, 8.437], [4.547, 1.057, 7.868], [8.148, 6.35, 8.537], [2.879, 11.637, 0.237], [11.183, 9.025, 7.995], [12.462, 11.967, 9.605], [9.433, 12.875, 6.461], [8.095, 6.582, 0.879], [12.463, 12.253, 13.326], [1.788, 10.86, 5.064], [6.061, 11.335, 7.404], [1.654, 6.941, 6.122], [9.178, 12.35, 13.12], [11.413, 1.858, 13.686], [4.024, 6.927, 0.479], [8.323, 9.465, 10.405], [10.858, 6.826, 11.26], [13.809, 6.317, 8.859], [8.131, 2.608, 6.916], [1.46, 13.257, 7.919], [0.067, 2.901, 7.353], [1.411, 8.273, 2.541]]}}, "run_times": ["melt and quench on a learned NEP in LAMMPS, and an anneal on PET-MAD-S 1.6, 6 runs (100 atoms): 844 to 1,565 s each on 4 vCPUs (AMD EPYC).", "r²SCAN+rVV10 relaxation in VASP, 6 runs (100 atoms): 319 to 1,264 s each on 16 vCPUs (AMD EPYC, Intel Xeon).", "r²SCAN response to a field in VASP, 4 runs (100 atoms): 2,264 to 3,148 s each on 16 vCPUs (AMD EPYC).", "r²SCAN+rVV10 force constants in VASP, 4 runs (100 atoms): 411 to 595 s each on 16 vCPUs (AMD EPYC, Intel Xeon).", "r²SCAN+rVV10 elastic constants in VASP, 6 runs (100 atoms): 568 to 1,225 s each on 16 vCPUs (AMD EPYC, Intel Xeon).", "HSE06 levels in VASP, 4 runs (100 atoms): 133 to 157 s each on 16 vCPUs (AMD EPYC, Intel Xeon).", "r²SCAN optical spectrum in VASP, 4 runs (100 atoms): 314 to 632 s each on 16 vCPUs (AMD EPYC, Intel Xeon)."]}